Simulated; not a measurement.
{"formula": "TiV14W", "space_group": "Cmmm", "property": "electric field gradients and quadrupole couplings", "method": {"name": "r²SCAN", "program": "dft", "known_error": "In our tests on 74 crystals, none a known magnet or with a U, 83 quadrupole couplings lay typically 10% from the measured ones, but small ones can be far off, and in four salts with nearly degenerate d orbitals Fe's Mössbauer splittings were mostly 1.6 to 3 times too large."}, "notes": ["Spin–orbit coupling is left out, which can move the gradients at and beside W. In our tests it moved some heavy elements' by next to nothing, and Bi's in Bi₂Se₃ by over half.", "The gradients are those of the magnetic state, whose order, uneven filling of the orbitals or slight distortion can give a site a gradient or an asymmetry that the structure's symmetry forbids. An NQR line leaves out the hyperfine field of that order, which would split it.", "The remaining notes are on the crystal's structure and ground state.", "r²SCAN can give a metal moments that are too large, or that the real one lacks, and can choose the wrong order."], "caution": "Some of these results are doubtful; see the notes after them.", "values": {"sites": null}, "structure": {"cell": {"a": 6.03, "b": 8.594, "c": 8.465}, "sites": [["Ti", "2a", 0, 0, 0], ["V", "2c", 0.5, 0, 0.5], ["V", "2d", 0, 0, 0.5], ["V", "4e", 0.25, 0.25, 0], ["V", "4f", 0.25, 0.25, 0.5], ["V", "8n", 0, 0.2457, 0.2552], ["V", "8o", 0.2552, 0, 0.2603], ["W", "2b", 0.5, 0, 0]], "relaxed_in": "r²SCAN", "starting_structure": "a calculated one from the Alexandria database"}, "ground_state": {"method": "r²SCAN", "program": "dft", "energy_above_hull_meV_per_atom": 27, "magnetic_order": "ferrimagnetic", "kind_of_order_is_decided_in_this_method": false}, "notes_on_the_results": {"notes": ["The gradients are for atoms at rest. Vzz is the tensor's principal value of largest size, in 10²¹ V/m², and η its asymmetry. C_Q is the size of eQVzz/h, for ⁵¹V, which has spin 7/2 and Q = −52 mb (Stone, IAEA, INDC(NDS)-0833, 2021). A site's number counts its element's sites in the structure's order. None is given as a value, since a gradient at V didn't settle.", "At V1, Vzz = +1.21 along c and η = 0.61, so ⁵¹V has C_Q = 1.52 MHz and its highest NQR line at 0.312 MHz.", "At V2, Vzz = +0.67 along c and η = 0.75, so ⁵¹V has C_Q = 0.842 MHz and its highest NQR line at 0.170 MHz.", "At V3, Vzz = +2.35 towards a neighbouring Ti and η = 0.51, so ⁵¹V has C_Q = 2.95 MHz and its highest NQR line at 0.616 MHz.", "At V4, Vzz = −0.78 at 80° to its shortest bond (to V) and η = 0.16, so ⁵¹V has C_Q = 0.985 MHz and its highest NQR line at 0.211 MHz. A coarser mesh of k-points changes it by 7%.", "The gradient at V5 didn't settle, since its Vzz of about −0.26 changes by 0.07 on a coarser mesh of k-points.", "At V6, Vzz = +1.25 along its bonds to Ti and V and η = 0.50, so ⁵¹V has C_Q = 1.58 MHz and its highest NQR line at 0.329 MHz. A coarser mesh of k-points changes it by 5%.", "By Löwdin's projections, V1's d orbitals hold 4.07 electrons, and dxy + dx²−y² − (dxz + dyz)/2 − dz² is −0.09, with z along the axis of Vzz; V3's d orbitals hold 4.01 electrons, and dxy + dx²−y² − (dxz + dyz)/2 − dz² is +0.01, with z along the axis of Vzz; V6's d orbitals hold 4.03 electrons, and dxy + dx²−y² − (dxz + dyz)/2 − dz² is −0.02, with z along the axis of Vzz. These counts move charge from anions to cations, so they compare only between sites with like neighbours, and to about 0.03 electron. A positive imbalance makes Vzz more positive, but uneven p orbitals, which aren't counted, often outweigh it.", "Vzz at other sites: Ti −1.02, W −4.42.", "At another element's site that isn't called unsure, a coarser mesh of k-points may change the gradient by up to a quarter, or by 0.04 × 10²¹ V/m² where it is small.", "The remaining notes are on the crystal's structure and ground state.", "The magnetic order is undecided, since the lowest states are too close to rank with confidence."]}, "run_times": {"this_property": ["r²SCAN single point with electric field gradients, 2 runs (16 atoms, spin-polarised): 1.9 min (384 k-points) and 3.2 min (864 k-points) on 16 vCPUs (AMD EPYC).", "r²SCAN single point (16 atoms, 968 k-points, spin-polarised): 5.0 min on 16 vCPUs (AMD EPYC).", "Together these used 2.7 vCPU-hours."]}}